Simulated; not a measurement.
{"formula": "Ta2Nb3Mo4", "space_group": "P-3m1", "property": "electric field gradients and quadrupole couplings", "method": {"name": "r²SCAN", "program": "dft", "known_error": "In our tests on 74 crystals, 83 quadrupole couplings of various elements lay typically 10% from the measured ones, and within 25% four times in five, though small ones can be far off."}, "notes": ["The gradients are for atoms at rest. Vzz is the tensor's principal value of largest size. A coupling is the size of eQVzz/h, for the isotope's tabulated quadrupole moment Q (Stone, IAEA, INDC(NDS)-0833, 2021). A site's number counts its element's sites in the structure's order.", "Spin–orbit coupling is left out, which can move the gradients at and beside Ta. In our tests it moved some heavy elements' by next to nothing, and Bi's in Bi₂Se₃ by over half."], "caution": "Some of these results are doubtful; see the notes after them.", "values": {"sites": {"Ta": {"Vzz_1e21_V_per_m2": 2.0, "asymmetry": 0.0, "isotope": "181Ta", "quadrupole_coupling_size_MHz": 154, "highest_NQR_line_MHz": 32.9}, "Nb1": {"Vzz_1e21_V_per_m2": 0.91, "asymmetry": 0.0, "Vzz_axis": "along c (towards a neighbouring Mo)", "isotope": "93Nb", "quadrupole_coupling_size_MHz": 7.04, "highest_NQR_line_MHz": 1.17}, "Nb2": {"Vzz_1e21_V_per_m2": -1.55, "asymmetry": 0.0, "Vzz_axis": "along c (along its bonds to Mo and Ta)", "isotope": "93Nb", "quadrupole_coupling_size_MHz": 12.0, "highest_NQR_line_MHz": 2.0}, "Mo1": {"Vzz_1e21_V_per_m2": -0.51, "asymmetry": 0.0, "isotope": "95Mo", "quadrupole_coupling_size_MHz": 0.271, "highest_NQR_line_MHz": 0.081}, "Mo2": {"Vzz_1e21_V_per_m2": -0.72, "asymmetry": 0.0, "isotope": "95Mo", "quadrupole_coupling_size_MHz": 0.383, "highest_NQR_line_MHz": 0.115}}}, "structure": {"cell": {"a": 4.551, "c": 8.426}, "sites": [["Ta", "2d", "1/3", "2/3", 0.2179], ["Nb", "1a", 0, 0, 0], ["Nb", "2d", "1/3", "2/3", 0.5655], ["Mo", "2c", 0, 0, 0.337], ["Mo", "2d", "1/3", "2/3", 0.889]], "relaxed_in": "r²SCAN", "starting_structure": "a guess, made by putting other elements into another crystal's structure, and relaxing or resizing it with learned potentials"}, "ground_state": {"method": "r²SCAN", "program": "dft", "energy_above_hull_meV_per_atom": 0, "magnetic_order": "none"}, "notes_on_the_results": {"notes": ["By Löwdin's projections, Nb1's d orbitals hold 4.25 electrons, and dxy + dx²−y² − (dxz + dyz)/2 − dz² is +0.05, with z along the axis of Vzz; Nb2's d orbitals hold 4.34 electrons, and dxy + dx²−y² − (dxz + dyz)/2 − dz² is 0.00, with z along the axis of Vzz. These counts move charge from anions to cations, so they compare only between sites with like neighbours, and to about 0.03 electron. A positive imbalance makes Vzz more positive, but uneven p orbitals, which aren't counted, often outweigh it.", "At Ta, Mo1 and Mo2, a coarser mesh of k-points may change the gradient by up to a quarter, or by 0.04 × 10²¹ V/m² where it is small."]}, "run_times": {"this_property": ["r²SCAN single point with electric field gradients, 2 runs (9 atoms): 10 s (1,536 k-points) and 15 s (3,087 k-points) on 16 vCPUs (AMD EPYC).", "r²SCAN single point (9 atoms, 726 k-points): 22 s on 4 vCPUs (AMD EPYC).", "Together these used 8.1 vCPU-minutes."]}}